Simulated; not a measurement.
{"material": "amorphous Ta₀.₆Al₀.₄O₂.₁ on GaN", "family": "amorphous insulators on GaN and silicon carbide", "design": {"channel": "GaN", "host": "Ta", "guest": "Al", "share": 0.4, "nitrogen": 0}, "what": "one periodic stack of amorphous Ta₀.₆Al₀.₄O₂.₁ and GaN(0001), with two interfaces", "formula": "Al14Ga120Ta22H18N120O85", "method": "Quenched from the melt with the learned potential PET-MAD, and partly relaxed in r²SCAN with the channel's inner planes held. The barriers use this stack's line-up, HSE06 edges for the channel, and dielectric-dependent PBE0 edges for the vibrating glass. The channel is two mirrored halves, whose backs are capped with hydrogen and face each other across a gap.", "check_against_measurements": {"summary": "Barriers for holes were compared with 18 photoemission values from three groups, mostly of simple oxides on GaN. A change of insulator within one group's values was 0.63 eV off, against 1.03 eV for predicting no change, but among the metal oxides alone it was hardly better than predicting no change. Barriers for electrons failed the same check (1.6 eV off, no better than no change), and oxynitrides, the interface's own dipole and the other properties are unchecked.", "properties": {"barrier for holes": {"bar": "missed, with an error in a change of 0.63 eV, where 0.5 was allowed and predicting no change gives 1.03", "least_change_taken_as_resolved": "0.65 eV"}}, "failed": {"barrier for electrons": "an error in a change of 1.63 eV, against a bar of 0.50 and 1.60 for predicting no change"}}, "known_limit": "Against 12 measured cases on GaN and SiC, ten of this method's conduction edges were within about 0.8 eV, as often high as low. MgO's was about 3 eV too low, and that of an oxide of Al and Ti 1.5 eV too high. So a change in the barrier for electrons between insulators was no better than predicting none.", "caveats": ["By our own rule, a cell is partly crystallised if its cations' strongest Bragg peak is over half a perfect crystal's. Glassy ones have 0.15 to 0.4 of it, and some lie between.", "The hybrid's gaps of these glasses can miss those of real films by about 2 eV either way. Silica's is 9.9 eV against a measured 8.9 (Afanas'ev and Stesmans, 2000), and MgO's barriers on GaN are 2.3 eV for holes and 0.1 for electrons, against a measured 1.2 and 2.8 (Supardan and colleagues, 2019)."], "against_photoemission": "This very pair wasn't compared. In the check's Ta₂O₅ on GaN, the insulator's conduction edge over the channel's valence edge is 0.78 eV above one group's measured value, and the barrier for holes is 0.44 eV above one group's measured value. This design may miss by another amount.", "quench_ps": 13.8, "partly_crystallised": false, "strongest_bragg_peak_of_the_cations": 0.355, "barriers_ev": {"electrons": 1.71, "holes": 1.503}, "r2scan_gap_at_one_k_point_ev": 2.412, "largest_force_left_ev_angstrom": 0.149, "structure_from_learned_potential": {"lattice_angstrom": [[9.567, 5.524, 0.0], [-9.567, 5.524, 0.0], [0.0, 0.0, 46.218]], "sites_fractional": [["Ga", 0.0098, 0.5098, 0.6081], ["Ga", 0.1729, 0.8404, 0.6096], ["Ga", 0.0102, 0.011, 0.6055], ["Ga", 0.1726, 0.338, 0.6065], ["Ga", 0.3407, 0.6744, 0.6077], ["Ga", 0.3437, 0.1766, 0.6066], ["Ga", 0.5084, 0.5079, 0.6064], ["Ga", 0.6769, 0.8444, 0.6056], ["Ga", 0.5109, 0.0066, 0.6076], ["Ga", 0.671, 0.3424, 0.6073], ["Ga", 0.842, 0.6803, 0.6068], ["Ga", 0.8453, 0.1789, 0.6068], ["N", 0.1759, 0.6779, 0.594], ["N", 0.3416, 0.0059, 0.5952], ["N", 0.1764, 0.1747, 0.5922], ["N", 0.3393, 0.5064, 0.5942], ["N", 0.5065, 0.8401, 0.5926], ["N", 0.508, 0.3415, 0.5921], ["N", 0.6737, 0.6755, 0.5929], ["N", 0.8442, 0.0121, 0.5929], ["N", 0.6752, 0.1762, 0.5937], ["N", 0.8397, 0.5094, 0.5949], ["N", 0.0106, 0.8436, 0.5926], ["N", 0.0091, 0.3424, 0.5923], ["Ga", 0.168, 0.6685, 0.5516], ["Ga", 0.334, 0.0001, 0.5519], ["Ga", 0.1679, 0.1678, 0.5505], ["Ga", 0.3339, 0.5008, 0.5513], ["Ga", 0.5004, 0.8341, 0.5508], ["Ga", 0.501, 0.3341, 0.5505], ["Ga", 0.6676, 0.6677, 0.5508], ["Ga", 0.8349, 0.002, 0.5506], ["Ga", 0.6676, 0.1678, 0.5512], ["Ga", 0.8342, 0.501, 0.5517], ["Ga", 0.002, 0.8346, 0.5509], ["Ga", 0.0011, 0.3345, 0.5508], ["N", 0.0, 0.5, 0.537], ["N", 0.1667, 0.8333, 0.537], ["N", 0.0, 0.0, 0.537], ["N", 0.1667, 0.3333, 0.537], ["N", 0.3333, 0.6667, 0.537], ["N", 0.3333, 0.1667, 0.537], ["N", 0.5, 0.5, 0.537], ["N", 0.6667, 0.8333, 0.537], ["N", 0.5, 0.0, 0.537], ["N", 0.6667, 0.3333, 0.537], ["N", 0.8333, 0.6667, 0.537], ["N", 0.8333, 0.1667, 0.537], ["Ga", 0.0, 0.5, 0.4947], ["Ga", 0.1667, 0.8333, 0.4947], ["Ga", 0.0, 0.0, 0.4947], ["Ga", 0.1667, 0.3333, 0.4947], ["Ga", 0.3333, 0.6667, 0.4947], ["Ga", 0.3333, 0.1667, 0.4947], ["Ga", 0.5, 0.5, 0.4947], ["Ga", 0.6667, 0.8333, 0.4947], ["Ga", 0.5, 0.0, 0.4947], ["Ga", 0.6667, 0.3333, 0.4947], ["Ga", 0.8333, 0.6667, 0.4947], ["Ga", 0.8333, 0.1667, 0.4947], ["N", 0.1667, 0.6667, 0.4808], ["N", 0.3333, 1.0, 0.4808], ["N", 0.1667, 0.1667, 0.4808], ["N", 0.3333, 0.5, 0.4808], ["N", 0.5, 0.8333, 0.4808], ["N", 0.5, 0.3333, 0.4808], ["N", 0.6667, 0.6667, 0.4808], ["N", 0.8333, 1.0, 0.4808], ["N", 0.6667, 0.1667, 0.4808], ["N", 0.8333, 0.5, 0.4808], ["N", 0.0, 0.8333, 0.4808], ["N", 1.0, 0.3333, 0.4808], ["Ga", 0.1667, 0.6667, 0.4385], ["Ga", 0.3333, 1.0, 0.4385], ["Ga", 0.1667, 0.1667, 0.4385], ["Ga", 0.3333, 0.5, 0.4385], ["Ga", 0.5, 0.8333, 0.4385], ["Ga", 0.5, 0.3333, 0.4385], ["Ga", 0.6667, 0.6667, 0.4385], ["Ga", 0.8333, 1.0, 0.4385], ["Ga", 0.6667, 0.1667, 0.4385], ["Ga", 0.8333, 0.5, 0.4385], ["Ga", 0.0, 0.8333, 0.4385], ["Ga", 1.0, 0.3333, 0.4385], ["N", 0.0, 0.5, 0.4246], ["N", 0.1667, 0.8333, 0.4246], ["N", 0.0, 0.0, 0.4246], ["N", 0.1667, 0.3333, 0.4246], ["N", 0.3333, 0.6667, 0.4246], ["N", 0.3333, 0.1667, 0.4246], ["N", 0.5, 0.5, 0.4246], ["N", 0.6667, 0.8333, 0.4246], ["N", 0.5, 0.0, 0.4246], ["N", 0.6667, 0.3333, 0.4246], ["N", 0.8333, 0.6667, 0.4246], ["N", 0.8333, 0.1667, 0.4246], ["Ga", 0.0, 0.5, 0.3823], ["Ga", 0.1667, 0.8333, 0.3823], ["Ga", 0.0, 0.0, 0.3823], ["Ga", 0.1667, 0.3333, 0.3823], ["Ga", 0.3333, 0.6667, 0.3823], ["Ga", 0.3333, 0.1667, 0.3823], ["Ga", 0.5, 0.5, 0.3823], ["Ga", 0.6667, 0.8333, 0.3823], ["Ga", 0.5, 0.0, 0.3823], ["Ga", 0.6667, 0.3333, 0.3823], ["Ga", 0.8333, 0.6667, 0.3823], ["Ga", 0.8333, 0.1667, 0.3823], ["N", 0.1667, 0.6667, 0.3684], ["N", 0.3333, 1.0, 0.3684], ["N", 0.1667, 0.1667, 0.3684], ["N", 0.3333, 0.5, 0.3684], ["N", 0.5, 0.8333, 0.3684], ["N", 0.5, 0.3333, 0.3684], ["N", 0.6667, 0.6667, 0.3684], ["N", 0.8333, 1.0, 0.3684], ["N", 0.6667, 0.1667, 0.3684], ["N", 0.8333, 0.5, 0.3684], ["N", 0.0, 0.8333, 0.3684], ["N", 1.0, 0.3333, 0.3684], ["H", 0.3333, 1.0, 0.3464], ["H", 0.1667, 0.1667, 0.3464], ["H", 0.3333, 0.5, 0.3464], ["H", 0.5, 0.8333, 0.3464], ["H", 0.6667, 0.6667, 0.3464], ["H", 0.6667, 0.1667, 0.3464], ["H", 0.8333, 0.5, 0.3464], ["H", 0.0, 0.8333, 0.3464], ["H", 1.0, 0.3333, 0.3464], ["Ga", 0.9947, 0.4989, 0.0015], ["Ga", 0.1648, 0.8281, 0.0022], ["Ga", 0.9997, 0.9983, 0.0014], ["Ga", 0.1669, 0.3345, 0.9993], ["Ga", 0.3242, 0.6621, 0.0006], ["Ga", 0.331, 0.1605, 0.0015], ["Ga", 0.4882, 0.4936, 0.9993], ["Ga", 0.6612, 0.828, 0.001], ["Ga", 0.4989, 0.9965, 0.9988], ["Ga", 0.6619, 0.3364, 0.998], ["Ga", 0.8323, 0.6665, 0.9991], ["Ga", 0.8329, 0.1647, 0.0007], ["N", 0.1609, 0.6626, 0.016], ["N", 0.3338, 0.9957, 0.0144], ["N", 0.1663, 0.1663, 0.0139], ["N", 0.3282, 0.4992, 0.0147], ["N", 0.4939, 0.8293, 0.0138], ["N", 0.4941, 0.3306, 0.0145], ["N", 0.6609, 0.6601, 0.0125], ["N", 0.8306, 0.9964, 0.0143], ["N", 0.6652, 0.1672, 0.0121], ["N", 0.8275, 0.4996, 0.0139], ["N", 0.9989, 0.8319, 0.0144], ["N", 0.9972, 0.3315, 0.0136], ["Ga", 0.1663, 0.6661, 0.0571], ["Ga", 0.334, 0.9996, 0.0564], ["Ga", 0.1672, 0.1673, 0.0561], ["Ga", 0.3329, 0.4999, 0.0563], ["Ga", 0.4987, 0.8328, 0.056], ["Ga", 0.4997, 0.3334, 0.056], ["Ga", 0.6658, 0.665, 0.0555], ["Ga", 0.8331, 0.9996, 0.0564], ["Ga", 0.6662, 0.1673, 0.0553], ["Ga", 0.8322, 0.5, 0.0559], ["Ga", 0.9998, 0.8329, 0.0564], ["Ga", 0.0002, 0.3334, 0.056], ["N", 0.0, 0.5, 0.07], ["N", 0.1667, 0.8333, 0.07], ["N", 0.0, 0.0, 0.07], ["N", 0.1667, 0.3333, 0.07], ["N", 0.3333, 0.6667, 0.07], ["N", 0.3333, 0.1667, 0.07], ["N", 0.5, 0.5, 0.07], ["N", 0.6667, 0.8333, 0.07], ["N", 0.5, 0.0, 0.07], ["N", 0.6667, 0.3333, 0.07], ["N", 0.8333, 0.6667, 0.07], ["N", 0.8333, 0.1667, 0.07], ["Ga", 0.0, 0.5, 0.1124], ["Ga", 0.1667, 0.8333, 0.1124], ["Ga", 0.0, 0.0, 0.1124], ["Ga", 0.1667, 0.3333, 0.1124], ["Ga", 0.3333, 0.6667, 0.1124], ["Ga", 0.3333, 0.1667, 0.1124], ["Ga", 0.5, 0.5, 0.1124], ["Ga", 0.6667, 0.8333, 0.1124], ["Ga", 0.5, 0.0, 0.1124], ["Ga", 0.6667, 0.3333, 0.1124], ["Ga", 0.8333, 0.6667, 0.1124], ["Ga", 0.8333, 0.1667, 0.1124], ["N", 0.1667, 0.6667, 0.1262], ["N", 0.3333, 1.0, 0.1262], ["N", 0.1667, 0.1667, 0.1262], ["N", 0.3333, 0.5, 0.1262], ["N", 0.5, 0.8333, 0.1262], ["N", 0.5, 0.3333, 0.1262], ["N", 0.6667, 0.6667, 0.1262], ["N", 0.8333, 1.0, 0.1262], ["N", 0.6667, 0.1667, 0.1262], ["N", 0.8333, 0.5, 0.1262], ["N", 0.0, 0.8333, 0.1262], ["N", 1.0, 0.3333, 0.1262], ["Ga", 0.1667, 0.6667, 0.1686], ["Ga", 0.3333, 1.0, 0.1686], ["Ga", 0.1667, 0.1667, 0.1686], ["Ga", 0.3333, 0.5, 0.1686], ["Ga", 0.5, 0.8333, 0.1686], ["Ga", 0.5, 0.3333, 0.1686], ["Ga", 0.6667, 0.6667, 0.1686], ["Ga", 0.8333, 1.0, 0.1686], ["Ga", 0.6667, 0.1667, 0.1686], ["Ga", 0.8333, 0.5, 0.1686], ["Ga", 0.0, 0.8333, 0.1686], ["Ga", 1.0, 0.3333, 0.1686], ["N", 0.0, 0.5, 0.1824], ["N", 0.1667, 0.8333, 0.1824], ["N", 0.0, 0.0, 0.1824], ["N", 0.1667, 0.3333, 0.1824], ["N", 0.3333, 0.6667, 0.1824], ["N", 0.3333, 0.1667, 0.1824], ["N", 0.5, 0.5, 0.1824], ["N", 0.6667, 0.8333, 0.1824], ["N", 0.5, 0.0, 0.1824], ["N", 0.6667, 0.3333, 0.1824], ["N", 0.8333, 0.6667, 0.1824], ["N", 0.8333, 0.1667, 0.1824], ["Ga", 0.0, 0.5, 0.2248], ["Ga", 0.1667, 0.8333, 0.2248], ["Ga", 0.0, 0.0, 0.2248], ["Ga", 0.1667, 0.3333, 0.2248], ["Ga", 0.3333, 0.6667, 0.2248], ["Ga", 0.3333, 0.1667, 0.2248], ["Ga", 0.5, 0.5, 0.2248], ["Ga", 0.6667, 0.8333, 0.2248], ["Ga", 0.5, 0.0, 0.2248], ["Ga", 0.6667, 0.3333, 0.2248], ["Ga", 0.8333, 0.6667, 0.2248], ["Ga", 0.8333, 0.1667, 0.2248], ["N", 0.1667, 0.6667, 0.2386], ["N", 0.3333, 1.0, 0.2386], ["N", 0.1667, 0.1667, 0.2386], ["N", 0.3333, 0.5, 0.2386], ["N", 0.5, 0.8333, 0.2386], ["N", 0.5, 0.3333, 0.2386], ["N", 0.6667, 0.6667, 0.2386], ["N", 0.8333, 1.0, 0.2386], ["N", 0.6667, 0.1667, 0.2386], ["N", 0.8333, 0.5, 0.2386], ["N", 0.0, 0.8333, 0.2386], ["N", 1.0, 0.3333, 0.2386], ["H", 0.3333, 1.0, 0.2607], ["H", 0.1667, 0.1667, 0.2607], ["H", 0.3333, 0.5, 0.2607], ["H", 0.5, 0.8333, 0.2607], ["H", 0.6667, 0.6667, 0.2607], ["H", 0.6667, 0.1667, 0.2607], ["H", 0.8333, 0.5, 0.2607], ["H", 0.0, 0.8333, 0.2607], ["H", 1.0, 0.3333, 0.2607], ["O", 0.194, 0.77, 0.8311], ["O", 0.1528, 0.8459, 0.6503], ["Ta", 0.3051, 0.4978, 0.8438], ["O", 0.4699, 0.858, 0.8168], ["O", 0.3406, 0.3283, 0.6907], ["Ta", 0.3187, 0.982, 0.9344], ["Ta", 0.0378, 0.1399, 0.7629], ["O", 0.9946, 0.5564, 0.8596], ["O", 0.0808, 0.3926, 0.6972], ["O", 0.74, 0.5709, 0.8542], ["Ta", 0.5961, 0.1511, 0.8767], ["O", 0.0787, 0.5607, 0.7442], ["O", 0.8727, 0.9904, 0.7496], ["O", 0.6812, 0.7677, 0.8494], ["Ta", 0.1374, 0.4347, 0.7351], ["Ta", 0.4046, 0.276, 0.874], ["Al", 0.2724, 0.9455, 0.7702], ["Al", 0.6896, 0.1859, 0.6597], ["O", 0.8414, 0.1412, 0.9594], ["O", 0.1751, 0.0797, 0.7577], ["O", 0.3844, 0.7002, 0.647], ["O", 0.6754, 0.1283, 0.9114], ["O", 0.3139, 0.7977, 0.7708], ["O", 0.4267, 0.445, 0.9611], ["O", 0.9153, 0.0704, 0.8618], ["O", 0.3214, 0.5576, 0.7547], ["Al", 0.5819, 0.99, 0.7872], ["O", 0.4357, 0.1343, 0.8496], ["Ta", 0.9528, 0.8544, 0.9318], ["O", 0.2189, 0.5611, 0.8123], ["O", 0.8991, 0.7937, 0.7006], ["O", 0.3514, 0.0363, 0.7374], ["O", 0.6914, 0.8788, 0.6444], ["O", 0.4744, 0.2047, 0.7001], ["Ta", 0.3037, 0.1858, 0.7248], ["O", 0.5878, 0.8238, 0.7751], ["O", 0.1864, 0.8244, 0.9625], ["O", 0.8601, 0.7295, 0.9607], ["O", 0.8076, 0.5102, 0.7519], ["O", 0.4719, 0.901, 0.6999], ["O", 0.6382, 0.5071, 0.7013], ["Ta", 0.363, 0.9402, 0.8309], ["O", 0.5127, 0.9949, 0.9572], ["Ta", 0.9108, 0.6531, 0.8727], ["Al", 0.2021, 0.1968, 0.6643], ["Al", 0.0044, 0.1572, 0.9428], ["O", 0.6121, 0.0653, 0.752], ["O", 0.748, 0.0855, 0.8035], ["O", 0.2871, 0.4012, 0.8818], ["O", 0.4624, 0.9393, 0.8686], ["Ta", 0.6789, 0.9953, 0.9382], ["O", 0.8394, 0.7818, 0.8957], ["O", 0.0918, 0.2345, 0.911], ["O", 0.6392, 0.5345, 0.7957], ["Ta", 0.5336, 0.0716, 0.718], ["O", 0.0394, 0.509, 0.646], ["O", 0.0415, 0.0351, 0.6464], ["O", 0.9958, 0.2903, 0.7566], ["Al", 0.1025, 0.2133, 0.8739], ["O", 0.4196, 0.1033, 0.9057], ["O", 0.1464, 0.3091, 0.647], ["O", 0.4128, 0.6235, 0.9155], ["O", 0.9905, 0.6894, 0.9135], ["Ta", 0.3854, 0.6906, 0.7852], ["O", 0.3093, 0.8119, 0.9161], ["Al", 0.9846, 0.6222, 0.7618], ["Ta", 0.0246, 0.8205, 0.8073], ["O", 0.1431, 0.4996, 0.9155], ["O", 0.106, 0.3274, 0.8457], ["O", 0.9687, 0.6222, 0.8013], ["O", 0.4029, 0.3327, 0.9146], ["O", 0.4691, 0.3361, 0.7481], ["O", 0.6929, 0.6879, 0.7442], ["O", 0.4435, 0.0378, 0.7941], ["Ta", 0.5186, 0.3703, 0.6731], ["O", 0.6145, 0.873, 0.9003], ["O", 0.8564, 0.2233, 0.647], ["O", 0.5353, 0.4994, 0.6454], ["O", 0.9876, 0.5271, 0.9626], ["O", 0.145, 0.3155, 0.9599], ["O", 0.9926, 0.8119, 0.8489], ["Ta", 0.6379, 0.4996, 0.757], ["O", 0.4562, 0.4267, 0.8463], ["O", 0.358, 0.1448, 0.9613], ["O", 0.5544, 0.0184, 0.6474], ["O", 0.2698, 0.6257, 0.9627], ["Al", 0.6117, 0.585, 0.8315], ["O", 0.945, 0.3818, 0.8135], ["Ta", 0.5358, 0.8298, 0.6678], ["O", 0.6434, 0.3141, 0.6487], ["Al", 0.717, 0.6931, 0.7046], ["O", 0.5981, 0.7417, 0.6932], ["O", 0.2164, 0.1476, 0.8674], ["O", 0.6488, 0.8469, 0.962], ["Al", 0.4209, 0.7741, 0.8929], ["O", 0.6034, 0.3229, 0.882], ["Al", 0.0627, 0.5647, 0.8241], ["Ta", 0.1352, 0.6344, 0.9381], ["O", 0.0179, 0.1494, 0.8023], ["O", 0.6389, 0.3639, 0.9605], ["O", 0.1457, 0.9597, 0.9209], ["Al", 0.7534, 0.8381, 0.7679], ["O", 0.6975, 0.1798, 0.6968], ["O", 0.8691, 0.8312, 0.7947], ["O", 0.7548, 0.193, 0.8547], ["O", 0.164, 0.0701, 0.694], ["Al", 0.4778, 0.3241, 0.9477], ["Ta", 0.287, 0.442, 0.9245], ["Ta", 0.0142, 0.8718, 0.6675], ["O", 0.014, 0.014, 0.9611], ["Al", 0.0281, 0.3627, 0.661], ["O", 0.3417, 0.6512, 0.8643], ["Ta", 0.8981, 0.2091, 0.826], ["Ta", 0.7742, 0.8958, 0.8777], ["O", 0.8698, 0.741, 0.6448], ["O", 0.4582, 0.5991, 0.8155], ["O", 0.1972, 0.2839, 0.7369], ["O", 0.2073, 0.9773, 0.8068], ["O", 0.3491, 0.212, 0.6454], ["O", 0.0821, 0.8081, 0.7655], ["O", 0.861, 0.9848, 0.9206]]}, "structure_after_r2scan": {"lattice_angstrom": [[9.567, 5.524, 0.0], [-9.567, 5.524, 0.0], [0.0, 0.0, 46.218]], "sites_fractional": [["Ga", 0.0084, 0.5066, 0.6083], ["Ga", 0.1708, 0.8371, 0.6093], ["Ga", 0.0079, 0.007, 0.6056], ["Ga", 0.1706, 0.3343, 0.6066], ["Ga", 0.3394, 0.6709, 0.6073], ["Ga", 0.3414, 0.1733, 0.6063], ["Ga", 0.5071, 0.5046, 0.6066], ["Ga", 0.6751, 0.8417, 0.6054], ["Ga", 0.5087, 0.0029, 0.6075], ["Ga", 0.6691, 0.3386, 0.6075], ["Ga", 0.8401, 0.6775, 0.6068], ["Ga", 0.8431, 0.1759, 0.6066], ["N", 0.1745, 0.6746, 0.594], ["N", 0.3399, 0.003, 0.595], ["N", 0.1743, 0.1715, 0.5921], ["N", 0.3379, 0.5027, 0.5942], ["N", 0.505, 0.8373, 0.5924], ["N", 0.5067, 0.3385, 0.5921], ["N", 0.6717, 0.6726, 0.5929], ["N", 0.8426, 0.0095, 0.5928], ["N", 0.6734, 0.1732, 0.5936], ["N", 0.8381, 0.5064, 0.5951], ["N", 0.009, 0.8407, 0.5925], ["N", 0.0075, 0.3394, 0.5923], ["Ga", 0.1678, 0.6682, 0.5516], ["Ga", 0.3338, 0.9996, 0.5518], ["Ga", 0.1676, 0.1675, 0.5505], ["Ga", 0.3337, 0.5003, 0.5513], ["Ga", 0.5002, 0.8338, 0.5507], ["Ga", 0.501, 0.3339, 0.5506], ["Ga", 0.6673, 0.6673, 0.5508], ["Ga", 0.8349, 0.0018, 0.5507], ["Ga", 0.6674, 0.1675, 0.5512], ["Ga", 0.834, 0.5007, 0.5518], ["Ga", 0.0017, 0.8343, 0.5508], ["Ga", 0.001, 0.3342, 0.5508], ["N", 0.0, 0.5, 0.537], ["N", 0.1667, 0.8333, 0.537], ["N", 0.0, 0.0, 0.537], ["N", 0.1667, 0.3333, 0.537], ["N", 0.3333, 0.6667, 0.537], ["N", 0.3333, 0.1667, 0.537], ["N", 0.5, 0.5, 0.537], ["N", 0.6667, 0.8333, 0.537], ["N", 0.5, 0.0, 0.537], ["N", 0.6667, 0.3333, 0.537], ["N", 0.8333, 0.6667, 0.537], ["N", 0.8333, 0.1667, 0.537], ["Ga", 0.0, 0.5, 0.4947], ["Ga", 0.1667, 0.8333, 0.4947], ["Ga", 0.0, 0.0, 0.4947], ["Ga", 0.1667, 0.3333, 0.4947], ["Ga", 0.3333, 0.6667, 0.4947], ["Ga", 0.3333, 0.1667, 0.4947], ["Ga", 0.5, 0.5, 0.4947], ["Ga", 0.6667, 0.8333, 0.4947], ["Ga", 0.5, 0.0, 0.4947], ["Ga", 0.6667, 0.3333, 0.4947], ["Ga", 0.8333, 0.6667, 0.4947], ["Ga", 0.8333, 0.1667, 0.4947], ["N", 0.1667, 0.6667, 0.4808], ["N", 0.3333, 1.0, 0.4808], ["N", 0.1667, 0.1667, 0.4808], ["N", 0.3333, 0.5, 0.4808], ["N", 0.5, 0.8333, 0.4808], ["N", 0.5, 0.3333, 0.4808], ["N", 0.6667, 0.6667, 0.4808], ["N", 0.8333, 1.0, 0.4808], ["N", 0.6667, 0.1667, 0.4808], ["N", 0.8333, 0.5, 0.4808], ["N", 0.0, 0.8333, 0.4808], ["N", 1.0, 0.3333, 0.4808], ["Ga", 0.1667, 0.6667, 0.4385], ["Ga", 0.3333, 1.0, 0.4385], ["Ga", 0.1667, 0.1667, 0.4385], ["Ga", 0.3333, 0.5, 0.4385], ["Ga", 0.5, 0.8333, 0.4385], ["Ga", 0.5, 0.3333, 0.4385], ["Ga", 0.6667, 0.6667, 0.4385], ["Ga", 0.8333, 1.0, 0.4385], ["Ga", 0.6667, 0.1667, 0.4385], ["Ga", 0.8333, 0.5, 0.4385], ["Ga", 0.0, 0.8333, 0.4385], ["Ga", 1.0, 0.3333, 0.4385], ["N", 0.0, 0.5, 0.4246], ["N", 0.1667, 0.8333, 0.4246], ["N", 0.0, 0.0, 0.4246], ["N", 0.1667, 0.3333, 0.4246], ["N", 0.3333, 0.6667, 0.4246], ["N", 0.3333, 0.1667, 0.4246], ["N", 0.5, 0.5, 0.4246], ["N", 0.6667, 0.8333, 0.4246], ["N", 0.5, 0.0, 0.4246], ["N", 0.6667, 0.3333, 0.4246], ["N", 0.8333, 0.6667, 0.4246], ["N", 0.8333, 0.1667, 0.4246], ["Ga", 0.0, 0.5, 0.3823], ["Ga", 0.1667, 0.8333, 0.3823], ["Ga", 0.0, 0.0, 0.3823], ["Ga", 0.1667, 0.3333, 0.3823], ["Ga", 0.3333, 0.6667, 0.3823], ["Ga", 0.3333, 0.1667, 0.3823], ["Ga", 0.5, 0.5, 0.3823], ["Ga", 0.6667, 0.8333, 0.3823], ["Ga", 0.5, 0.0, 0.3823], ["Ga", 0.6667, 0.3333, 0.3823], ["Ga", 0.8333, 0.6667, 0.3823], ["Ga", 0.8333, 0.1667, 0.3823], ["N", 0.1667, 0.6667, 0.3684], ["N", 0.3333, 1.0, 0.3684], ["N", 0.1667, 0.1667, 0.3684], ["N", 0.3333, 0.5, 0.3684], ["N", 0.5, 0.8333, 0.3684], ["N", 0.5, 0.3333, 0.3684], ["N", 0.6667, 0.6667, 0.3684], ["N", 0.8333, 1.0, 0.3684], ["N", 0.6667, 0.1667, 0.3684], ["N", 0.8333, 0.5, 0.3684], ["N", 0.0, 0.8333, 0.3684], ["N", 1.0, 0.3333, 0.3684], ["H", 0.3333, 1.0, 0.3464], ["H", 0.1667, 0.1667, 0.3464], ["H", 0.3333, 0.5, 0.3464], ["H", 0.5, 0.8333, 0.3464], ["H", 0.6667, 0.6667, 0.3464], ["H", 0.6667, 0.1667, 0.3464], ["H", 0.8333, 0.5, 0.3464], ["H", 0.0, 0.8333, 0.3464], ["H", 1.0, 0.3333, 0.3464], ["Ga", 0.9917, 0.4965, 0.0015], ["Ga", 0.1606, 0.8254, 0.0014], ["Ga", 0.9974, 0.9951, 0.0013], ["Ga", 0.1634, 0.3311, 0.999], ["Ga", 0.3218, 0.6614, 0.0008], ["Ga", 0.3281, 0.1571, 0.001], ["Ga", 0.4848, 0.49, 0.9988], ["Ga", 0.6584, 0.8253, 0.0012], ["Ga", 0.4969, 0.9944, 0.9989], ["Ga", 0.66, 0.3336, 0.9976], ["Ga", 0.8289, 0.6641, 0.9995], ["Ga", 0.8304, 0.1617, 0.0002], ["N", 0.1577, 0.6612, 0.0159], ["N", 0.3308, 0.9925, 0.0139], ["N", 0.1643, 0.1638, 0.0137], ["N", 0.3254, 0.497, 0.0141], ["N", 0.4921, 0.8278, 0.014], ["N", 0.4915, 0.3275, 0.0141], ["N", 0.6572, 0.657, 0.0126], ["N", 0.8287, 0.9941, 0.0141], ["N", 0.6636, 0.1649, 0.0119], ["N", 0.8246, 0.497, 0.0138], ["N", 0.9961, 0.8295, 0.0145], ["N", 0.9948, 0.3288, 0.0133], ["Ga", 0.1658, 0.6661, 0.057], ["Ga", 0.3335, 0.9991, 0.0562], ["Ga", 0.167, 0.167, 0.056], ["Ga", 0.3326, 0.4996, 0.056], ["Ga", 0.4985, 0.8328, 0.0561], ["Ga", 0.4994, 0.3331, 0.0558], ["Ga", 0.6652, 0.6646, 0.0555], ["Ga", 0.8329, 0.9994, 0.0563], ["Ga", 0.6661, 0.167, 0.0552], ["Ga", 0.8317, 0.4996, 0.0559], ["Ga", 0.9996, 0.8327, 0.0565], ["Ga", 0.9998, 0.333, 0.0559], ["N", 0.0, 0.5, 0.07], ["N", 0.1667, 0.8333, 0.07], ["N", 0.0, 0.0, 0.07], ["N", 0.1667, 0.3333, 0.07], ["N", 0.3333, 0.6667, 0.07], ["N", 0.3333, 0.1667, 0.07], ["N", 0.5, 0.5, 0.07], ["N", 0.6667, 0.8333, 0.07], ["N", 0.5, 0.0, 0.07], ["N", 0.6667, 0.3333, 0.07], ["N", 0.8333, 0.6667, 0.07], ["N", 0.8333, 0.1667, 0.07], ["Ga", 0.0, 0.5, 0.1124], ["Ga", 0.1667, 0.8333, 0.1124], ["Ga", 0.0, 0.0, 0.1124], ["Ga", 0.1667, 0.3333, 0.1124], ["Ga", 0.3333, 0.6667, 0.1124], ["Ga", 0.3333, 0.1667, 0.1124], ["Ga", 0.5, 0.5, 0.1124], ["Ga", 0.6667, 0.8333, 0.1124], ["Ga", 0.5, 0.0, 0.1124], ["Ga", 0.6667, 0.3333, 0.1124], ["Ga", 0.8333, 0.6667, 0.1124], ["Ga", 0.8333, 0.1667, 0.1124], ["N", 0.1667, 0.6667, 0.1262], ["N", 0.3333, 1.0, 0.1262], ["N", 0.1667, 0.1667, 0.1262], ["N", 0.3333, 0.5, 0.1262], ["N", 0.5, 0.8333, 0.1262], ["N", 0.5, 0.3333, 0.1262], ["N", 0.6667, 0.6667, 0.1262], ["N", 0.8333, 1.0, 0.1262], ["N", 0.6667, 0.1667, 0.1262], ["N", 0.8333, 0.5, 0.1262], ["N", 0.0, 0.8333, 0.1262], ["N", 1.0, 0.3333, 0.1262], ["Ga", 0.1667, 0.6667, 0.1686], ["Ga", 0.3333, 1.0, 0.1686], ["Ga", 0.1667, 0.1667, 0.1686], ["Ga", 0.3333, 0.5, 0.1686], ["Ga", 0.5, 0.8333, 0.1686], ["Ga", 0.5, 0.3333, 0.1686], ["Ga", 0.6667, 0.6667, 0.1686], ["Ga", 0.8333, 1.0, 0.1686], ["Ga", 0.6667, 0.1667, 0.1686], ["Ga", 0.8333, 0.5, 0.1686], ["Ga", 0.0, 0.8333, 0.1686], ["Ga", 1.0, 0.3333, 0.1686], ["N", 0.0, 0.5, 0.1824], ["N", 0.1667, 0.8333, 0.1824], ["N", 0.0, 0.0, 0.1824], ["N", 0.1667, 0.3333, 0.1824], ["N", 0.3333, 0.6667, 0.1824], ["N", 0.3333, 0.1667, 0.1824], ["N", 0.5, 0.5, 0.1824], ["N", 0.6667, 0.8333, 0.1824], ["N", 0.5, 0.0, 0.1824], ["N", 0.6667, 0.3333, 0.1824], ["N", 0.8333, 0.6667, 0.1824], ["N", 0.8333, 0.1667, 0.1824], ["Ga", 0.0, 0.5, 0.2248], ["Ga", 0.1667, 0.8333, 0.2248], ["Ga", 0.0, 0.0, 0.2248], ["Ga", 0.1667, 0.3333, 0.2248], ["Ga", 0.3333, 0.6667, 0.2248], ["Ga", 0.3333, 0.1667, 0.2248], ["Ga", 0.5, 0.5, 0.2248], ["Ga", 0.6667, 0.8333, 0.2248], ["Ga", 0.5, 0.0, 0.2248], ["Ga", 0.6667, 0.3333, 0.2248], ["Ga", 0.8333, 0.6667, 0.2248], ["Ga", 0.8333, 0.1667, 0.2248], ["N", 0.1667, 0.6667, 0.2386], ["N", 0.3333, 1.0, 0.2386], ["N", 0.1667, 0.1667, 0.2386], ["N", 0.3333, 0.5, 0.2386], ["N", 0.5, 0.8333, 0.2386], ["N", 0.5, 0.3333, 0.2386], ["N", 0.6667, 0.6667, 0.2386], ["N", 0.8333, 1.0, 0.2386], ["N", 0.6667, 0.1667, 0.2386], ["N", 0.8333, 0.5, 0.2386], ["N", 0.0, 0.8333, 0.2386], ["N", 1.0, 0.3333, 0.2386], ["H", 0.3333, 1.0, 0.2607], ["H", 0.1667, 0.1667, 0.2607], ["H", 0.3333, 0.5, 0.2607], ["H", 0.5, 0.8333, 0.2607], ["H", 0.6667, 0.6667, 0.2607], ["H", 0.6667, 0.1667, 0.2607], ["H", 0.8333, 0.5, 0.2607], ["H", 0.0, 0.8333, 0.2607], ["H", 1.0, 0.3333, 0.2607], ["O", 0.1815, 0.7538, 0.8301], ["O", 0.1482, 0.8377, 0.6498], ["Ta", 0.2972, 0.485, 0.844], ["O", 0.4591, 0.8425, 0.8165], ["O", 0.3333, 0.3157, 0.6908], ["Ta", 0.3053, 0.9722, 0.9332], ["Ta", 0.0289, 0.12, 0.7631], ["O", 0.9839, 0.541, 0.8597], ["O", 0.0728, 0.3781, 0.6973], ["O", 0.7309, 0.557, 0.8535], ["Ta", 0.5875, 0.1352, 0.876], ["O", 0.0672, 0.5404, 0.7447], ["O", 0.8641, 0.9705, 0.7498], ["O", 0.6724, 0.7539, 0.8503], ["Ta", 0.1277, 0.4162, 0.7355], ["Ta", 0.397, 0.2611, 0.8738], ["Al", 0.2612, 0.9317, 0.7697], ["Al", 0.6848, 0.1776, 0.6599], ["O", 0.835, 0.1304, 0.9589], ["O", 0.1712, 0.0632, 0.7579], ["O", 0.3841, 0.6912, 0.6465], ["O", 0.6661, 0.1142, 0.9107], ["O", 0.3063, 0.7829, 0.77], ["O", 0.4194, 0.4332, 0.9607], ["O", 0.9079, 0.0555, 0.862], ["O", 0.3119, 0.5391, 0.755], ["Al", 0.5718, 0.9731, 0.7871], ["O", 0.4271, 0.1203, 0.8486], ["Ta", 0.9476, 0.8425, 0.932], ["O", 0.2089, 0.5457, 0.8124], ["O", 0.8946, 0.7784, 0.7005], ["O", 0.3416, 0.018, 0.7363], ["O", 0.6894, 0.8741, 0.6441], ["O", 0.4661, 0.1904, 0.6994], ["Ta", 0.2972, 0.1708, 0.7248], ["O", 0.578, 0.8061, 0.775], ["O", 0.1656, 0.8203, 0.9612], ["O", 0.8503, 0.7192, 0.9609], ["O", 0.7973, 0.4933, 0.7517], ["O", 0.4646, 0.8879, 0.6993], ["O", 0.6298, 0.4935, 0.7018], ["Ta", 0.3517, 0.9255, 0.8303], ["O", 0.5088, 0.9881, 0.9573], ["Ta", 0.8982, 0.6355, 0.8731], ["Al", 0.1958, 0.1865, 0.6643], ["Al", 0.9969, 0.1438, 0.9424], ["O", 0.6017, 0.048, 0.7518], ["O", 0.7401, 0.0662, 0.8029], ["O", 0.2774, 0.3866, 0.8817], ["O", 0.4522, 0.9252, 0.8683], ["Ta", 0.6688, 0.9845, 0.9386], ["O", 0.8288, 0.7644, 0.8963], ["O", 0.0846, 0.2215, 0.9107], ["O", 0.6285, 0.5212, 0.7952], ["Ta", 0.5262, 0.0577, 0.7178], ["O", 0.0381, 0.5024, 0.646], ["O", 0.0378, 0.0266, 0.646], ["O", 0.9862, 0.2696, 0.7568], ["Al", 0.0952, 0.1996, 0.8737], ["O", 0.4089, 0.0943, 0.9045], ["O", 0.1418, 0.3008, 0.6468], ["O", 0.4011, 0.6088, 0.9159], ["O", 0.9867, 0.6797, 0.9138], ["Ta", 0.3749, 0.6749, 0.7851], ["O", 0.3015, 0.8037, 0.9159], ["Al", 0.9737, 0.6038, 0.762], ["Ta", 0.0173, 0.8013, 0.8079], ["O", 0.135, 0.4876, 0.9163], ["O", 0.0976, 0.3124, 0.8453], ["O", 0.9575, 0.6018, 0.8011], ["O", 0.3987, 0.3225, 0.9141], ["O", 0.4595, 0.3186, 0.7478], ["O", 0.686, 0.6735, 0.7442], ["O", 0.4334, 0.0225, 0.7937], ["Ta", 0.5111, 0.3589, 0.673], ["O", 0.6054, 0.859, 0.9014], ["O", 0.8522, 0.2175, 0.6469], ["O", 0.5314, 0.4903, 0.6455], ["O", 0.9805, 0.5154, 0.9626], ["O", 0.1377, 0.3061, 0.9595], ["O", 0.9829, 0.7939, 0.8496], ["Ta", 0.6285, 0.484, 0.7567], ["O", 0.4477, 0.4148, 0.8466], ["O", 0.3497, 0.1354, 0.9605], ["O", 0.5514, 0.011, 0.6471], ["O", 0.2665, 0.635, 0.963], ["Al", 0.6025, 0.5718, 0.8313], ["O", 0.934, 0.362, 0.8136], ["Ta", 0.5337, 0.8199, 0.6677], ["O", 0.6381, 0.3051, 0.6486], ["Al", 0.7128, 0.6801, 0.7049], ["O", 0.5965, 0.731, 0.6926], ["O", 0.2091, 0.134, 0.8669], ["O", 0.6417, 0.8364, 0.9621], ["Al", 0.4119, 0.7605, 0.8932], ["O", 0.5972, 0.3088, 0.8803], ["Al", 0.0502, 0.5448, 0.8243], ["Ta", 0.1261, 0.624, 0.9379], ["O", 0.0107, 0.1305, 0.8024], ["O", 0.633, 0.3518, 0.9598], ["O", 0.138, 0.9542, 0.9183], ["Al", 0.7444, 0.8203, 0.7687], ["O", 0.6916, 0.1676, 0.6969], ["O", 0.8597, 0.8106, 0.7952], ["O", 0.7443, 0.1732, 0.854], ["O", 0.1566, 0.0563, 0.6934], ["Al", 0.472, 0.3132, 0.9473], ["Ta", 0.278, 0.4258, 0.9243], ["Ta", 0.012, 0.8639, 0.6679], ["O", 0.0119, 0.0054, 0.961], ["Al", 0.0241, 0.3549, 0.661], ["O", 0.334, 0.6391, 0.8644], ["Ta", 0.8889, 0.1893, 0.8258], ["Ta", 0.7661, 0.8814, 0.8787], ["O", 0.8662, 0.7368, 0.6447], ["O", 0.4498, 0.5864, 0.8157], ["O", 0.1864, 0.2637, 0.7364], ["O", 0.198, 0.9616, 0.8067], ["O", 0.3441, 0.2042, 0.6452], ["O", 0.0724, 0.7896, 0.7657], ["O", 0.8569, 0.9709, 0.9206]]}, "definitions": "The barrier for holes is the channel's valence edge less the insulator's, and that for electrons is the insulator's conduction edge less the channel's. By our own rule, the glass's valence edge passes over one filled level for every 20 anions, which in oxides usually puts it 0.2 to 0.7 eV under the highest, and with nitrogen can put it further. Its conduction edge passes over up to as many empty levels that are spread over fewer than ten atoms.", "run_times": ["r²SCAN and HSE06 on the channel's crystal (4 atoms): 11 s on 16 vCPUs (Intel Xeon).", "melt, quench and vibrations of the glass with PET-MAD, 6 runs (105 atoms): 1,544 to 1,998 s each on 4 vCPUs (AMD EPYC, Intel Xeon).", "r²SCAN relaxation of the glass in the DFT code, 6 runs (105 atoms): 143 to 488 s each on 16 vCPUs (AMD EPYC).", "levels of the glass in the DFT code, once with HSE06 and twice with dielectric-dependent PBE0, 6 runs (105 atoms): 181 to 343 s each on 16 vCPUs (AMD EPYC).", "melt and quench of the insulator on the channel with PET-MAD, 10 runs (289 atoms): 685 to 1,797 s each on 16 vCPUs (AMD EPYC, Intel Xeon).", "r²SCAN relaxation of the stack in the DFT code, 10 runs (379 atoms): 431 to 645 s each on 16 vCPUs (AMD EPYC, Intel Xeon)."]}